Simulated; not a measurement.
{"formula": "Ba2LaBiO6", "space_group": "Pn-3", "property": "relaxed structure and formation energy", "method": {"name": "r²SCAN", "program": "dft", "known_error": "On oxides and halides in our tests, it missed measured formation enthalpies by 0.07 eV per atom and volumes by 1% on average. Its competing phases and elements may have used any of our builds. Put on one zero, their energies agreed within 0.13 meV per atom in nine of ten, but about one magnetic run in fifty ended in another state."}, "notes": ["The values with spin–orbit coupling rest on a further run, with no atom moved. All the others leave it out. In our tests on four compounds of Pb, formation energies lay 0.12 eV per atom below measured enthalpies on average without the coupling, and 0.03 below with it.", "The hull is built from a list of measured and predicted phases of these elements, in the same method. Most of those were relaxed by a learned potential and then loosely by DFT, which in a few left the potential's cell as it was.", "Without spin–orbit coupling, which lowers free atoms of Tl, Pb, Bi and Po, the cohesive energy is too high.", "A label such as Ba1 counts that element's sites, in the structure's order.", "The formation energy is relative to bcc Ba, double hcp La, rhombohedral Bi and O₂ molecules.", "The relaxed crystal is itself among the listed phases, one from the Materials Project.", "The gap in r²SCAN is typically 20 to 30% too narrow, by our tests."], "caution": "Some of these results are doubtful; see the notes after them.", "structure": {"origin_choice": 2, "cell": {"a": 8.82}, "sites": [["Ba", "2a", 0.25, 0.25, 0.25], ["Ba", "6d", 0.25, 0.75, 0.75], ["La", "4b", 0, 0, 0], ["Bi", "4c", 0.5, 0.5, 0.5], ["O", "24h", 0.0253, 0.5291, 0.7643]], "relaxed_in": "r²SCAN", "before_relaxation": {"source": "a calculated one from the Materials Project", "space_group": "Pn-3", "origin_choice": 2, "cell": {"a": 8.934}, "sites": [["Ba", "2a", 0.25, 0.25, 0.25], ["Ba", "6d", 0.25, 0.75, 0.75], ["La", "4b", 0, 0, 0], ["Bi", "4c", 0.5, 0.5, 0.5], ["O", "24h", 0.0263, 0.5304, 0.7618]]}}, "values": {"formation_energy_eV_per_atom": -2.586, "energy_above_hull_meV_per_atom": 13, "cohesive_energy_eV_per_atom": 5.32, "band_gap_eV": 2.8, "gap_is_direct": true, "least_direct_gap_eV": 2.8, "density_g_per_cm3": 6.96, "volume_Å3_per_atom": 17.15, "magnetic_order": "none", "formation_energy_with_spin_orbit_eV_per_atom": -2.54, "band_gap_with_spin_orbit_eV": 2.74, "least_direct_gap_with_spin_orbit_eV": 2.85, "dimensions_of_bonding": 3, "is_polar": false, "nearest_neighbours_Å": {"Bi–O": 2.11, "La–O": 2.36, "Ba–O": 2.78}, "neighbours": {"Ba1": "12 O at 3.12 Å", "Ba2": "12 O (4 at 2.78, 4 at 3.16 and 4 at 3.46 Å) [distorted BaO₁₂ cuboctahedron]", "La": "6 O at 2.36 Å [LaO₆ octahedron]", "Bi": "6 O at 2.11 Å [BiO₆ octahedron]", "O": "1 Bi at 2.11 Å, 1 La at 2.36 Å and 4 Ba (1 at 2.78 and 3 at 3.12 to 3.46 Å)"}, "shortest_distances_of_other_pairs_Å": {"Ba–La": 3.82, "Ba–Bi": 3.82}, "lowest_mixture_of_other_formulas": [{"formula": "Ba4Bi2O9", "space_group": "P-1", "share_of_atoms": 0.75, "formation_energy_eV_per_atom": -2.152, "structure_is_by_analogy": true}, {"formula": "La2O3", "space_group": "P-3m1", "share_of_atoms": 0.25, "formation_energy_eV_per_atom": -3.683, "structure_is_from": "the Materials Project"}], "energy_above_that_mixture_meV_per_atom": -51}, "measured": ["Measured on Ba2LaBiO6 (C2/m): band gap 1.6 eV (optical absorption).", "Measured on Ba2LaBiO6 (phase not stated): optical gap 1.77 eV (powder, square-root (indirect-type) extrapolation, diffuse reflectance).", "Measured on Ba2LaBiO6 (monoclinic double perovskite, C2/m): optical gap 1.77 eV (powder, diffuse reflectance).", "Measured on Ba2LaBiO6 (phase not stated): optical gap 1.77 eV (powder, diffuse reflectance)."], "notes_on_the_results": {"notes": ["A learned potential took the relaxation's first steps, and DFT finished it. Its relaxation looked for no distortion of lower symmetry, except any that an order of spins or orbitals brings. A separate calculation of its harmonic phonons, in the same method, gave an imaginary mode. That may mean that the crystal would distort at 0 K. These values are for the structure as given.", "Through its 12 O, each Ba shares faces with 6 Ba, 4 La and 4 Bi, and corners with 12 Ba. Through its 6 O, La shares faces with 8 Ba, and corners with 6 Bi. Through its 6 O, Bi shares faces with 8 Ba, and corners with 6 La.", "The crystal lies 13 meV per atom above another structure of this formula, one from the Materials Project in space group C2/m. That structure has a formation energy of −2.599 eV per atom and 17.0 Å³ per atom, and is listed with 10 atoms in its primitive cell. On its own mesh of k-points, that structure's gap is 2.6 eV in r²SCAN. The Materials Project or the COD lists a sample in that space group.", "No moments survive from a start with parallel spins.", "The band gap is direct, at Γ. The valence bands are as high at R, to within 0.01 eV."]}, "run_times": {"relaxation_and_ground_state": ["The learned potential PET-MAD, first guess at the structure, which DFT may not use (40 atoms): 13 s on 4 vCPUs (AMD EPYC).", "r²SCAN single point, 2 runs (40 atoms): 10 s (54 k-points) and 11 s (3×3×3 k-mesh, spin-polarised) on 16 vCPUs (Intel Xeon).", "r²SCAN single point (40 atoms, 3×3×3 k-mesh): 15 s on 4 vCPUs (Intel Xeon).", "r²SCAN relaxation (40 atoms, 3×3×3 k-mesh, 5 steps): 10 s on 16 vCPUs (Intel Xeon).", "r²SCAN single point with band energies, 2 runs (40 atoms, 3×3×3 k-mesh): 14 s (bands at 18 k-points) and 31 s (bands at 31 k-points) on 16 vCPUs (Intel Xeon).", "r²SCAN+SOC single point with band energies (40 atoms, 3×3×3 k-mesh, bands at 9 k-points): 23 s on 16 vCPUs (AMD EPYC).", "Together these used 28 vCPU-minutes."]}}